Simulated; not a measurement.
{"formula": "RbCuUTe3", "space_group": "Cmcm", "property": "refractive index and optical absorption", "method": {"name": "r²SCAN+rVV10 by independent particles, moved to HSE06's gap, without excitons, local fields, phonons or spin–orbit coupling", "program": "dft", "known_error": "We have no test on magnets, and in our tests on 54 other crystals with direct gaps over 1.2 eV, it missed the refractive index measured below the gap by 3% on average."}, "notes": ["Spin–orbit coupling, which is left out, splits a partly filled f shell, and may change the gap and this spectrum markedly.", "The onsets share the error of HSE06's gap. We have no test on such magnets, and in our tests on four magnetic dioxides of actinides HSE06 missed the measured gap by 0.3 eV on average.", "The remaining notes are on the crystal's structure and ground state.", "A partly filled 5f shell has several states in r²SCAN, and a calculation can end in one that is up to 0.1 eV per atom above the lowest, with another gap and another ranking of the magnetic orders.", "The ground state's moments on uranium are the spins alone, without the orbital moments that spin–orbit coupling brings. The real moments on uranium, and their order, may be quite different, or they may vanish.", "With moments on an open 5f shell, the gap in r²SCAN+rVV10 was typically one to two thirds of HSE06's in our tests, both without spin–orbit coupling, which may narrow them.", "r²SCAN+rVV10 can choose the wrong magnetic order, or give one to a crystal that really has none."], "caution": "Some of these results are doubtful; see the notes after them.", "values": {"refractive_index_at_long_wavelengths": 2.65, "electronic_permittivity": 7.05, "refractive_index_at_589_nm": 3.36, "refractive_index_at_589_nm_by_polarisation": {"along a": 3.24, "along b": 2.66, "along c": 4.17}, "birefringence_at_long_wavelengths": 0.396, "birefringence_at_589_nm": 1.507, "abbe_number": null, "onset_of_direct_absorption_at_1_per_μm_eV": 2.02, "onset_above_band_gap_eV": 0.43, "onset_of_direct_absorption_at_10_per_μm_eV": 2.15, "direct_absorption_at_589_nm_per_μm": 4.8, "efficiency_of_an_ideal_solar_cell_0.5_μm_thick_by_direct_absorption_percent": 17.1}, "structure": {"cell": {"a": 4.335, "b": 15.924, "c": 11.436}, "sites": [["Rb", "4c", 0, 0.2558, 0.25], ["Cu", "4c", 0, 0.5346, 0.25], ["U", "4a", 0, 0, 0], ["Te", "4c", 0, 0.9376, 0.25], ["Te", "8f", 0, 0.3709, 0.5635]], "relaxed_in": "r²SCAN+rVV10", "starting_structure": "a calculated one from the Open Quantum Materials Database"}, "ground_state": {"method": "r²SCAN+rVV10", "program": "dft", "energy_above_hull_meV_per_atom": 0, "magnetic_order": "antiferromagnetic"}, "notes_on_the_results": {"notes": ["Every transition is moved up by 1.20 eV, which makes the least direct gap 1.77 eV, as in HSE06. The band gap in HSE06 is 1.59 eV, and without phonons nothing is absorbed between the two.", "The transition across r²SCAN+rVV10's least direct gap is forbidden or nearly so: its Kane energy 2|p|²/m is under 0.01 eV. The first transition at that point whose mean Kane energy is 1 eV or more lies 2.10 eV higher.", "Some polarisation reaches 1 per μm at 2.01 eV, and at 2.15 eV all of them do, a spread of 0.14 eV. By axis, it is first reached at 2.02 eV along a, 2.15 eV along b and 2.01 eV along c.", "Up to 9 eV, the mean ε₂, smoothed by 0.1 eV, has 5 peaks, of which the lowest in energy and the most prominent are 2.9 at 2.2 eV, 5.0 at 3.1 eV, 7.3 at 3.9 eV and 7.8 at 7.1 eV.", "Light of 589 nm lies above the direct gap, so the index there is the real part of a complex one, which we haven't tested and which can change fast with the wavelength. The mean index rises by 0.4139 from 656 to 486 nm, for an Abbe number of 5.7, which doesn't count, since the crystal absorbs at or near those wavelengths.", "The mean indices, the absorption, its onsets and the efficiency are from n and k averaged over the three principal polarisations, whose permittivities are the eigenvalues of the complex tensor. The electronic permittivity is the mean of those eigenvalues in the static limit, and so needn't be the mean index squared. At 589 nm the three polarisations have indices of 2.66, 3.24 and 4.17, and coefficients 4πk/λ of 0.66, 3.1 and 11 per μm. Where the polarisations differ much, a real film or powder can be far from their mean, depending on its grains' size and orientation.", "Sunlight (AM1.5G) offers 25.8 mA/cm² above the band gap of 1.59 eV, of which a film 500 nm thick on a mirror, with no reflection at its front, absorbs 14.6 by direct transitions. With only the radiative loss of a perfect absorber with that gap, a film's efficiency would be 17.1%. That is as uncertain as the absorption near the edge.", "The shift exceeds the gap that it corrects, so the strength of the absorption near the edge is uncertain. Where that absorption is strong, the index is uncertain too, even at long wavelengths. In a magnet one shift for all transitions is crude, and those within an ion's own shell, which colour many such crystals, are missing. With uranium, spin–orbit coupling could lower the edge by anything from almost nothing to about 1.2 eV, and no value from this spectrum is corrected for that. If p, d or f levels of uranium and Te form a band edge, spin–orbit coupling mixes them, which can brighten a weak or forbidden transition, though not one that parity forbids, and can shrink the spread between polarisations. r²SCAN+rVV10 misplaces the f levels of uranium, so the transitions from or to them are unreliable.", "The remaining notes are on the crystal's structure and ground state.", "The ground state's band edges weren't searched for again with spin–orbit coupling, so its gap with that may be too wide."]}, "run_times": {"this_property": ["HSE06 single point with band energies, 2 runs (24 atoms, 8 k-points, bands at 5 k-points, spin-polarised): 32 to 78 min each on 32 vCPUs (Intel Xeon).", "PBEsol+U single point, 2 runs (24 atoms, 4 k-points, spin-polarised): 90 s to 18 min each on 4 vCPUs (Intel Xeon).", "PBEsol+U search for the lowest filling of the orbitals (24 atoms, 4 k-points, spin-polarised, light settings): 17 min on 4 vCPUs (Intel Xeon).", "r²SCAN+rVV10 single point with independent-particle optics, with its SCF unconverged (24 atoms, 72 k-points, 184 empty bands, spin-polarised): 9.7 min on 16 vCPUs (Intel Xeon).", "r²SCAN+rVV10 single point with independent-particle optics, 2 runs (24 atoms, 72 k-points, spin-polarised): 15 min (1 k-point for the optics, 87 empty bands) and 2.6 h (184 empty bands, k·p interpolation between the k-points) on 32 vCPUs (Intel Xeon).", "Together these used 154 vCPU-hours."]}}